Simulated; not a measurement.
{"formula": "Rb2PaMoO6", "space_group": "I4/mmm", "property": "Bader charges", "method": {"name": "r²SCAN, with Bader's analysis of the density", "program": "our DFT code", "known_error": "In our tests on over 100 crystals, our DFT code's and VASP's mean charges of an element differed by 0.01 e in the median, and by about 0.3 e at most, in perchlorates, where our DFT code's match a calculation with all the electrons."}, "notes": ["A Bader charge is not an oxidation state: in a salt it's usually smaller, and in an alloy it also counts how the atoms share the space.", "Our own script averages the atoms' charges, and gives any maximum of the density on a bond between two like atoms of a non-metal or metalloid to those atoms.", "The values leave out spin–orbit coupling.", "The remaining notes are on the crystal's structure and ground state.", "Few compounds of Pa have been made, so a missing competing phase is likelier than usual.", "r²SCAN can choose the wrong magnetic order, or give one to a crystal that really has none."], "caution": "The crystal's structure or ground state is in some doubt; see the notes after the results.", "structure": {"cell": {"a": 5.917, "c": 8.457}, "sites": [["Rb", "4d", 0, 0.5, 0.25], ["Pa", "2a", 0, 0, 0], ["Mo", "2b", 0, 0, 0.5], ["O", "4e", 0, 0, 0.2778], ["O", "8h", 0.2549, 0.2549, 0]], "relaxed_in": "r²SCAN", "starting_structure": "a calculated one from the Alexandria database"}, "values": {"mean_charges_e": {"Rb": 0.84, "Pa": 2.91, "Mo": 2.62, "O": -1.2}, "mean_basin_volumes_Å3": {"Rb": 20.7, "Pa": 15.8, "Mo": 9.6, "O": 13.5}}, "ground_state": {"method": "r²SCAN", "program": "our DFT code", "energy_above_hull_meV_per_atom": 93, "magnetic_order": "antiferromagnetic"}, "notes_on_the_results": {"notes": ["The remaining notes are on the crystal's structure and ground state.", "Without a U, the gap in r²SCAN of a compound with moments on an open d shell can be several times too narrow."]}, "run_times": {"this_property": ["Our DFT code, r²SCAN single point with Bader charges (20 atoms, 150 k-points, spin-polarised): 76 s on 16 vCPUs (Intel Xeon)."]}}